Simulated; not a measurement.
{"title": "A matched pair for the selective deposition of HfO₂: HfCp₂Me₂, with no inhibitor, on TaN(100) and on SiO₂", "precursor": "HfCp₂Me₂ [bis(cyclopentadienyl)dimethylhafnium]", "series": ["Selective deposition: HfCp₂Me₂ [bis(cyclopentadienyl)dimethylhafnium], with no inhibitor, on two surfaces. The first is each member in turn, and the second is amorphous SiO₂ with 4.1 OH per nm²", "Selective deposition: each precursor, with no inhibitor, on two surfaces. The first is bare cubic TaN(100), distorted, and the second is amorphous SiO₂ with 4.1 OH per nm²"], "method": "Plane-wave PAW DFT, on periodic slabs. Learned potentials quenched any glass and proposed the poses and paths, and r²SCAN+rVV10 refined the lowest, so it gives the structures, bond lengths and charges. The other functionals' energies are single points on those structures, with hybrids only where the slab has a gap. A lower pose or path may exist, and only a few sorts of first reaction were searched.", "known_errors": "Such calculations failed our test of whether they predict a measured selectivity. A kinetic rule, which we fixed beforehand, turned their energies into a call of growth on one surface, on the other, or with no selectivity. It was right for 22 of 50 published cases (44%), where always saying “no selectivity” is right for 25. Of the 25 selective cases it got 6 and had 3 backwards, and it called 9 of the other 25 selective. Where all the functionals agreed it was right for 19 of 38. On 24 further cases it got 11, as does that same guess. This tests the slabs, the energies and that rule together, and says nothing of any one energy's accuracy. The simpler comparisons of rates that are given here weren't tested themselves, and neither they nor the methods' agreement should be read as a forecast of whether or where a film grows. Each surface is one small, ideal patch, which is taken to stay as it is. A rate is that of the most reactive site that was found, however scarce, so a face with few such sites can seem as reactive as one with many. Steps, grain boundaries, dirt, later reactions, the precursor's decomposition in the gas and the growth of nuclei are left out, so a ratio of first steps' rates isn't a film's selectivity. This method's transition states missed our check against measurements: r²SCAN+rVV10 put 18 of 19, mostly of small molecules on silicon and metals, lower against the gas than experiments do, and was off by 0.38 eV on average (76% of their mean size, or 3.7 decades in a rate at 250 °C), and rev-vdW-DF2 by 0.30 eV (59%). A second check judged r²SCAN+rVV10's mean errors by pass marks that we fixed beforehand. Its measurements are mostly of small molecules, and its desorptions mostly of weakly bound ones, near 200 K. The 55 free-energy barriers to desorption from metals were 22% off, mostly too high, which passes, but is no better than guessing one value for all (rev-vdW-DF2 was 30% off, mostly too low, and misses). Without Au and Ag r²SCAN+rVV10's error is 32%, which would miss. The 31 on bare oxides and graphite were 18% off, which passes (rev-vdW-DF2 was 29% off, and misses). The 20 prefactors of desorption were 1.5 decades off, mostly too high, which only just passes, but is no better than guessing one value for all. The 16 free-energy barriers to a first reaction on metals were 26% off, mostly too low, which misses (rev-vdW-DF2 was 26% off, mostly too low, and misses). The 14 free-energy barriers to a layer's decomposition on metals were 51% off, mostly too high, which misses, and is no better than guessing one value for all (rev-vdW-DF2 was 50% off, and misses). The worst was four times too high, in a perfect layer that left its fragments no free site, and 3 more layers gave no value. The 10 chances that a precursor reacts at a collision were 4.2 decades off, too high in 8, which misses, and is no better than guessing one value for all (rev-vdW-DF2 was 4.0 decades off, too high in 8, and misses). About half of those references are our estimates from the dose that saturates a face, whereas the calculation is for its best site. The 12 chances that H₂ or CH₄ reacts at a collision with a metal were 1.6 decades off, too high in 12, which passes (rev-vdW-DF2 was 1.0 decades off, too high in 10, and passes). The 43 full layers' densities were 27% off, which misses. On metals the outcome was right for 42 of 43 molecules that react on heating, and 18 of 27 that leave whole, which misses. Another 5 of its slowest cases hadn't ended. No rate was checked for a precursor of Mo, Ru or Hf, on a native oxide, or for any precursor on a layer. The TaN(100) slab isn't in its lowest form. The values here count from the slab as it was prepared, unless they say otherwise. We didn't test whether a state has taken a lower form. Our TaN(100) has only three planes, which may be too few. The SiO₂ slab isn't in its lowest form. The values here count from the slab as it was prepared, unless they say otherwise.", "definitions": "Energies are electronic ones, in eV, with no zero-point term. A binding energy, a top and a reaction energy count from the surface and the molecule apart, and are negative where they lie lower. A reaction's top is its highest saddle, or what stands in for one, and its products may lie higher still. Its barrier is that top above the whole molecule's bound state, as it's given. No barrier was searched between that state and the gas or a path's start, so the desorption barrier is taken as the binding's size. A reaction's values are those of the site where its path was followed, and its product may lie lower at another. A table of the fastest reaction's rates takes each method's own fastest at each temperature. A star marks what is bound to the surface, and ·H a molecule or ligand that has taken up a hydrogen.", "rates": {"about": "Rates are by transition-state theory, from each named method's energies on r²SCAN+rVV10's structures, with a value for each temperature. The spread is the range of the methods' logarithms. rev-vdW-DF2 and optB88-vdW are close kin, so their agreement shows little. Gases are ideal, with their translation, rigid rotation, symmetry number and spin. Calculated vibrations are r²SCAN+rVV10's harmonic ones, of the whole molecule and of the surface's light atoms that it engages. A small imaginary one counts as real, and any under 50 cm⁻¹ is raised to that. Estimated vibrations come from a rule of ours, which turns a gas's rigid motions into soft vibrations and is fitted to calculated ones, so their prefactors are only typical ones. On 919 calculated states, most of them outside that fit, it misses the free energy's thermal part by 12% on average (about 13-fold in a rate at 280 °C), and by far more with bulky ligands, so it's shifted to match a like calculated state where there is one. Every site is taken to cover 0.2 nm², to match the calculated one, to ignore its neighbours and to trap each molecule that strikes it while it's empty. Desorption follows from that by detailed balance. “At once” marks a constant over kT/h, about 10¹³ s⁻¹, where this theory fails and no spread is given. A reaction's rate is how fast an unreacted site is converted for good, if that were its only reaction. A product can fall back until its by-product leaves, or until a further step uses it up, which is assumed to take a second. Only the time that a site spends unreacted is counted, so a rate can exceed that step's. An H atom that splits off an arriving molecule on a metal is assumed not to return. The rate includes the wait for a molecule, so it can't exceed the collisions, and methods that all reach that limit may still differ on the barrier. Tunnelling, other conformers and a weakly bound molecule's free gliding are left out, so the spread isn't the whole error. These are single steps on an ideal face, and not rates of growth.", "celsius": [150, 250, 350], "pressures_Pa": {"precursor": 10}}, "surfaces": {"TaN(100)": {"is": "bare cubic TaN(100), distorted", "note": "Real cubic TaN has vacancies. This perfect, thin slab distorts, which lifts one top N in four and lowers the energy by about 0.17 eV for each top Ta. That pattern is this cell's, not a measured one, and an adsorbate can change it.", "work_function_eV": {"r²SCAN+rVV10": 3.34}}, "SiO₂": {"is": "amorphous SiO₂ with 4.1 OH per nm²", "note": "This is one patch of 1.5 nm² of one glass, whose sites differ from each other and from other patches'. It has strained small rings, and hollows about 5 Å deep.", "slab's_band_edges_from_the_vacuum_eV": {"r²SCAN+rVV10": {"highest_filled": -8.15, "lowest_empty": -1.93}, "HSE06-D3(BJ)": {"highest_filled": -9.09, "lowest_empty": -1.75}}}}, "precursor_on_the_clean_surfaces": {"TaN(100)": {"cell": "1.54 nm², 96 atoms before the gas, 3×3 k-points and 510 eV", "doubts": ["Some of these results are doubtful; see the notes after them."], "whole_molecule": {"held_by": "2 bonds between its C and the face's Ta", "shortest_distances_Å": {"its C to the face's Ta": 2.72}, "bader_charge_of_the_bound_molecule_e": -0.02, "binding_energy_eV": {"r²SCAN+rVV10": -1.22, "rev-vdW-DF2": -1.02, "optB88-vdW": -1.13, "spread": "0.20 eV (16%)"}, "vibrations": "calculated", "desorption": {"log10_prefactor_per_second_at_250_C": 17.8, "log10_rate_constant_per_second": {"r²SCAN+rVV10": [4.4, 7.0, 8.7], "rev-vdW-DF2": [6.8, 9.0, 10.4], "optB88-vdW": [5.6, 7.9, 9.5], "spread": [2.4, 2.0, 1.7]}}}, "fastest_reaction_by_r²SCAN+rVV10_at_250_C": {"equation": "HfCp₂Me₂ → HfC₁₁H₁₃* + CH₃*", "sort": "a reaction in which its Hf–C bond parts", "lengths_at_its_top_Å": {"Hf–C, parting": 2.65}, "bader_charge_of_the_gas's_atoms_at_its_end_e": -0.13, "barrier_eV": "Its top lies below the bound state that is given.", "top_eV": {"r²SCAN+rVV10": -2.03, "rev-vdW-DF2": -1.57, "optB88-vdW": -1.73, "spread": "0.46 eV (23%)"}, "reaction_energy_eV": {"r²SCAN+rVV10": -2.2, "rev-vdW-DF2": -1.73, "optB88-vdW": -1.92, "spread": "0.47 eV (21%)"}, "vibrations": "calculated"}, "log10_rate_of_the_fastest_reaction_per_site_per_second": {"r²SCAN+rVV10": [4.1, 4.0, 1.4], "rev-vdW-DF2": [3.7, 0.1, -2.4], "optB88-vdW": [4.1, 2.0, -0.9], "spread": [0.4, 3.9, 3.8]}, "other_reactions": [{"equation": "HfCp₂Me₂ → Hf(C₅H₅)₂Me* + Me*", "doubts": ["Some of these results are doubtful; see the notes after them."], "r²SCAN+rVV10": {"top_eV": -1.14, "reaction_energy_eV": -2.17}, "notes_on_the_results": {"doubts": ["Another proposed path, which might be lower, came to nothing in DFT."]}}, {"equation": "HfCp₂Me₂ → C₁₂H₁₅Hf* + H*, by C–H scission, on the face's metal atoms", "doubts": ["Some of these results are doubtful; see the notes after them."], "r²SCAN+rVV10": {"top_eV": -0.21, "reaction_energy_eV": -2.41}, "notes_on_the_results": {"doubts": ["Another proposed path, which might be lower, came to nothing in DFT.", "Its reaction energy is that of a lower form of the product, to which no way was calculated."]}}], "notes_on_the_results": {"doubts": ["One of its paths starts from a minimum at about -2.2 eV in r²SCAN+rVV10, which lies below the bound molecule but wasn't counted as whole. A molecule that settles there is held more firmly, and may face higher barriers, than is given.", "The single point of the bound molecule has a force of 0.15 eV/Å, where the run that made its structure had 0.02. That run had no spin, and the single point has moments."]}}, "SiO₂": {"cell": "1.45 nm², 101 atoms before the gas, 1×1 k-points and 540 eV", "whole_molecule": {"held_by": "no bond or hydrogen bond, going by distances", "shortest_distances_Å": {"its C to the face's H": 2.1}, "bader_charge_of_the_bound_molecule_e": 0.06, "binding_energy_eV": {"r²SCAN+rVV10": -1.2, "rev-vdW-DF2": -1.09, "optB88-vdW": -1.44, "HSE06-D3(BJ)": -1.35, "ωB97M-V": -1.3, "spread": "0.35 eV (29%)"}, "vibrations": "calculated", "desorption": {"log10_prefactor_per_second_at_250_C": 18.1, "log10_rate_constant_per_second": {"r²SCAN+rVV10": [5.3, 7.8, 9.4], "rev-vdW-DF2": [6.6, 8.9, 10.3], "optB88-vdW": [2.4, 5.5, 7.5], "HSE06-D3(BJ)": [3.4, 6.3, 8.2], "ωB97M-V": [4.1, 6.8, 8.6], "spread": [4.2, 3.4, 2.8]}}}, "fastest_reaction_by_r²SCAN+rVV10_at_250_C": {"equation": "O–H* + HfCp₂Me₂ → O–Hf(C₅H₅)₂Me* + CH₄", "doubts": ["Some of these results are doubtful; see the notes after them."], "sort": "exchange of its Me with the face's O–H", "lengths_at_its_top_Å": {"O–H, parting": 1.31, "Hf–C, parting": 2.43, "H–C, forming": 1.32, "Hf–O, forming": 3.58}, "barrier_eV": {"r²SCAN+rVV10": 0.46, "rev-vdW-DF2": 0.36, "optB88-vdW": 0.38, "HSE06-D3(BJ)": 0.51, "ωB97M-V": 0.64, "spread": "0.28 eV (61%)"}, "top_eV": {"r²SCAN+rVV10": -0.74, "rev-vdW-DF2": -0.72, "optB88-vdW": -1.05, "HSE06-D3(BJ)": -0.84, "ωB97M-V": -0.66, "spread": "0.39 eV (53%)"}, "reaction_energy_with_the_by_product_in_the_gas_eV": {"r²SCAN+rVV10": -2.51, "rev-vdW-DF2": -2.42, "optB88-vdW": -2.74, "HSE06-D3(BJ)": -2.58, "ωB97M-V": -2.59, "spread": "0.32 eV (13%)"}, "desorption_barrier_of_the_by_product_eV": {"r²SCAN+rVV10": 0.16, "rev-vdW-DF2": 0.15, "optB88-vdW": 0.22, "HSE06-D3(BJ)": 0.18, "ωB97M-V": 0.18, "spread": "0.07 eV (44%)"}, "vibrations": "calculated", "log10_prefactor_per_second_at_250_C": 12.4, "notes_on_the_results": {"doubts": ["Another proposed path, which might be lower, came to nothing in DFT."]}}, "log10_rate_of_the_fastest_reaction_per_site_per_second": {"r²SCAN+rVV10": [4.1, 4.1, 3.7], "rev-vdW-DF2": [4.1, 4.0, 3.7], "optB88-vdW": [4.1, 4.1, 4.1], "HSE06-D3(BJ)": [4.1, 4.1, 4.0], "ωB97M-V": [4.1, 3.9, 3.3], "spread": [0.0, 0.2, 0.8]}, "other_reactions": [{"equation": "O–H* + HfCp₂Me₂ → O–Hf(C₅H₅)Me₂* + CpH", "doubts": ["Some of these results are doubtful; see the notes after them."], "r²SCAN+rVV10": {"top_eV": 0.36, "reaction_energy_with_the_by_product_in_the_gas_eV": -0.49}, "notes_on_the_results": {"doubts": ["Its saddle is very loose, or another motion's."]}}]}}, "comparison": {"about": "These are calculated steps on ideal slabs, and no forecast of whether or where a film grows, even where the methods agree. A rule that we built on such steps called 22 of 50 published cases of selective deposition rightly (44%), where always saying “no selectivity” gets 25. What follows comes from the same states as the rates above. The precursor's uptake is how often an empty site gains it for at least a second. Where the bound molecule stays that long, every collision is assumed to count, less any that a calculated saddle before that state turns back. Otherwise it's the collisions times the chance of its likeliest reaction that leaves its central atom there. It has a range where a product can fall back or carry that atom off, or where the whole molecule, if it ignored its neighbours, would fill most sites but leaves within a second, as the further step that uses that state up takes a second or no time. Where r²SCAN+rVV10 has a by-product leave within that second, its calculated exit is the further step, and gives no range.", "log10_of_the_precursor's_uptake_on_TaN(100)_over_that_on_SiO₂": {"r²SCAN+rVV10": [0.0, -0.1, "-2.3 to 0.3"], "rev-vdW-DF2": [-0.4, "-3.9 to 0.1", "-6.1 to 0.4"], "optB88-vdW": [0.0, "-2.1 to 0.0", "-4.9 to 0.0"], "spread": [0.4, 3.8, 3.8]}, "at_250_C": "By r²SCAN+rVV10, on TaN(100) the precursor is taken up by reacting (HfCp₂Me₂ → HfC₁₁H₁₃* + CH₃*), at about 10^4 s⁻¹. On TaN(100) part of that reaction's way has no calculated top, so the rate may be too high. On SiO₂ the precursor is taken up by reacting (O–H* + HfCp₂Me₂ → O–Hf(C₅H₅)₂Me* + CH₄), at about 10^4 s⁻¹. Its calculated uptake is within tenfold on the two by r²SCAN+rVV10, but left undecided between the two by rev-vdW-DF2 and optB88-vdW. It's over 1 s⁻¹ on both by all 3 methods."}, "run_times": {"about": "Measured hours of all the calculations that this pair draws on, most of which other records share. A card is a GPU.", "programs": ["dft", "dft", "PET-MAD-S 1.6.0", "simple-dftd3 1.7"], "r²SCAN+rVV10": {"core_hours": 2084.62, "card_hours": 0.28}, "rev-vdW-DF2": {"core_hours": 102.24}, "optB88-vdW": {"core_hours": 122.96}, "HSE06-D3(BJ)": {"core_hours": 0.16, "card_hours": 0.07}, "ωB97M-V": {"core_hours": 0.46, "card_hours": 0.15}, "searches, and other runs": {"core_hours": 369.38, "card_hours": 0.08}}}